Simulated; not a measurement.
{"formula": "Mg4PdCu", "space_group": "I422", "property": "optical response and colour of a metal", "method": {"name": "r²SCAN", "program": "dft", "known_error": "In our tests on 21 metals, its reflectance near 633 nm missed the measured one by 4 percentage points in the median, but by 19 to 28 in copper, TiN and AuAl₂, and in an earlier test by 38 in VN."}, "notes": ["The spectrum is that of independent particles, without local fields or spin–orbit coupling. The free electrons' damping isn't calculated, but taken as 0.1 eV. The transitions between bands are smeared by 0.1 eV, and their lifetimes, which would smooth peaks and dips, are left out.", "A reflectance is a flat surface's at normal incidence, and the colour is that of its mirror reflection in daylight. They and ε are means over polarisations. The film is free-standing and has that mean ε, and the sunlight is AM1.5G. The sphere is far smaller than the wavelength, and a value for a range is a mean over photon energy.", "The lowest plasmon is taken as the first energy at which ε₁ rises through zero with an ε₂ under 2, or under 5 if that zero is sharp. The strongest peak of energy loss can lie far higher. Over 8 eV ε₁ often grazes zero, so the plasmon can be many eV wide, and another zero could have counted. Its energy hasn't been tested against measurement."], "structure": {"cell": {"a": 6.387, "c": 5.377}, "sites": [["Mg", "8j", 0.1715, 0.6715, 0.25], ["Pd", "2a", 0, 0, 0], ["Cu", "2b", 0, 0, 0.5]], "relaxed_in": "r²SCAN", "starting_structure": "a calculated one from the Alexandria database"}, "values": {"unscreened_plasma_energy_of_free_electrons_eV": 6.68, "least_unscreened_plasma_energy_over_polarisations_eV": 6.17, "polarisation_of_plasmon_and_onset": "across c", "lowest_plasmon_eV": 10.0, "interband_onset_eV": null, "reflectance_percent": {"450 nm": 74, "550 nm": 82, "633 nm": 82, "650 nm": 82}, "permittivity_at_633_nm": {"ε1": -21, "ε2": 13}, "interband_ε2": {"0.5 eV": 132, "0.75 eV": 38, "1 eV": 24, "1.25 eV": 19, "1.5 eV": 19, "2 eV": 11, "3 eV": 5.9, "5 eV": 2.9}, "plasmonic_quality_−ε1/ε2_at_633_nm": 1.6, "colour_CIELAB": {"L*": 93, "a*": -2, "b*": 6, "C*": 6}, "sunlight_absorbed_by_an_opaque_piece_percent": 19, "daylight_through_a_10_nm_film_percent": 31, "width_of_hyperbolic_range_eV": 0.0, "absorption_of_a_small_sphere_in_water_um2_per_um3": {"400 to 700 nm": 18, "700 to 1350 nm": 2.9}, "mean_interband_ε2_from_800_to_2500_nm": 36}, "ground_state": {"method": "r²SCAN", "program": "dft", "energy_above_hull_meV_per_atom": 8, "magnetic_order": "none"}, "notes_on_the_results": {"notes": ["The free electrons' plasma energy is 6.68 eV (6.9 across c and 6.2 along c). The plasmon is given for light polarised across c, where the crystal conducts best. With the transitions between bands, the lowest plasmon lies at 10.00 eV, where that polarisation's ε₁ rises through zero and ε₂, with the free electrons' part, is 0.88.", "For light polarised across c, the ε₂ of the transitions between bands is already over 1 at 0.3 eV, the lowest energy that is looked at, so no onset is given. A clear window, in which it stays under 1 just above the plasmon, is looked for only where the plasmon lies under 5 eV.", "At 633 nm, by axis, ε is −23 + 8.7i across c and −18 + 22i along c. Depending on the polarisation, it reflects 87% across c and 74% along c, a contrast of 13 points.", "The absorption of a small sphere of it in water has no strong, clear peak between 0.5 and 5 eV, but rises to 180 μm² per μm³ by 5 eV. The sphere's plasmon needs ε₁ near −3.5 and a small ε₂."]}, "run_times": {"this_property": ["r²SCAN single point with independent-particle optics (6 atoms, 8×8×8 k-mesh, 38 empty bands): 6.2 min on 4 vCPUs (AMD EPYC)."]}}